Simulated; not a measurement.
{"formula": "CaPdSn2", "space_group": "P2_1/m", "property": "electric field gradients and quadrupole couplings", "method": {"name": "r²SCAN", "program": "our DFT code", "known_error": "In our tests on 74 crystals, 83 quadrupole couplings of various elements lay typically 10% from the measured ones, and within 25% four times in five, though small ones can be far off."}, "notes": ["The gradients are for atoms at rest. Vzz is the tensor's principal value of largest size. A coupling is the size of eQVzz/h, for the isotope's tabulated quadrupole moment Q (Stone, IAEA, INDC(NDS)-0833, 2021). A site's number counts its element's sites in the structure's order.", "Spin–orbit coupling is left out, which can move the gradients at and beside Sn. In our tests it moved some heavy elements' by next to nothing, and Bi's in Bi₂Se₃ by over half.", "The gradient at Pd is what is left of large parts that cancel. In our repeats of gradients over 0.3 × 10²¹ V/m² that passed our other checks, our DFT code's and VASP's sizes differed by over a quarter at 3 of 36 sites of Pd and 12 of 55 of Pt."], "caution": "Some of these results are doubtful; see the notes after them.", "structure": {"cell": {"a": 4.435, "b": 4.427, "c": 10.201, "beta": 99.86}, "sites": [["Ca", "2e", 0.1402, 0.25, 0.2242], ["Pd", "2e", 0.3149, 0.25, 0.6582], ["Sn", "2e", 0.4045, 0.25, 0.9187], ["Sn", "2e", 0.7509, 0.25, 0.4994]], "relaxed_in": "r²SCAN", "starting_structure": "a calculated one from the Alexandria database"}, "values": {"sites": {"Ca": {"Vzz_1e21_V_per_m2": 1.57, "asymmetry": 0.17, "Vzz_axis": "at 60° to its shortest bond (to Pd)", "isotope": "43Ca", "quadrupole_coupling_size_MHz": 1.55, "highest_NQR_line_MHz": 0.331}, "Pd": {"Vzz_1e21_V_per_m2": -4.52, "asymmetry": 0.03, "isotope": "105Pd", "quadrupole_coupling_size_MHz": 72.1, "highest_NQR_line_MHz": 21.6}, "Sn1": {"Vzz_1e21_V_per_m2": -11.4, "asymmetry": 0.39}, "Sn2": {"Vzz_1e21_V_per_m2": -14.4, "asymmetry": 0.05}}}, "ground_state": {"method": "r²SCAN", "program": "our DFT code", "energy_above_hull_meV_per_atom": 40, "magnetic_order": "none"}, "notes_on_the_results": {"notes": ["At Pd, Sn1 and Sn2, a coarser mesh of k-points may change the gradient by up to a quarter, or by 0.04 × 10²¹ V/m² where it is small.", "The remaining notes are on the crystal's structure and ground state.", "The crystal lies 40 meV per atom above another structure of this formula, one from the Materials Project in space group Cmcm."]}, "run_times": {"this_property": ["Our DFT code, r²SCAN single point with electric field gradients, 2 runs (8 atoms): 22 s (960 k-points) and 56 s (2,160 k-points) on 16 vCPUs (Intel Xeon)."]}}